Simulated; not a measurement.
{"subject": "a clean grain boundary", "material": "Ga2O3 (β phase)", "boundary": "(-401) twin boundary", "method": "Plane-wave PAW DFT in our DFT code, at 0 K, without vibrations or spin–orbit coupling. The cell is a periodic bicrystal of 120 atoms, with two equivalent boundaries about 18 Å apart. r²SCAN relaxed its atoms (to 0.01 eV/Å, from a shaken start in place of the program's test for saddles) and its third vector, with the other two held at r²SCAN's bulk lattice. The boundary's energy is the bicrystal's excess over the perfect crystal, on the same k-points in the plane. The work of separation is the energy to part one boundary into two faces in the same repeat, so it has no plastic work and no larger reconstruction. The faces are as the cut leaves them, and may keep part of the boundary. r²SCAN relaxed the faces on a coarser mesh, and their energy is on the bicrystal's. The values in HSE06 and PBEsol are single points on r²SCAN's structures, scaled evenly to each method's own bulk volume. The bicrystal's mesh has 11 k-points (9 in HSE06), a Gaussian smearing of 0.01 eV is extrapolated to none, and the smooth cutoff's middle is 540 eV in r²SCAN, 510 eV in HSE06 and 510 eV in PBEsol. The search for lower electronic states was on for these energies.", "search": "Potentials only proposed the structures. 786 trials, many with annealing, varied the grains' slide and the boundary's number of atoms, in repeats of up to 2 coincidence cells, at the crystal's own composition. Most ran on the learned potential NEP89, and the learned potential PET-MAD ranked the best. The first two searches, which were independent, ended on the same energy. r²SCAN relaxed 4 candidates, and this is the lowest that ended soundly, or the simplest within 0.003 J/m² plus 0.7% of it. The cut is the weakest that the potential found among 25 flat and wavy ones.", "lab_check": "Too few measurements could be compared to pass or fail our energies of oxides' boundaries. The mean error of r²SCAN was 0.83 J/m² for 2 loosely measured polycrystals, MgO and Al₂O₃ (45% of their size). Two or three ordered boundaries stood for each.", "our_tests": "These are of samples from all our crystals. Of 62 boundaries searched again, about three times as long and from other seeds, 4 fell by 3 to 5% in energy and no other by over 1%. In 30, grains 1.7 times as thick changed the energy by 1.3% on average (at most 6.5%), and the excess volume by 0.03 Å (10% of its mean). Relaxing 13 again, with no symmetry and the program's own tolerances and test for saddles, left 12 within 0.5%, while one grain of the other transformed. On six, VASP's r²SCAN was within 3% of our DFT code's in the work of separation, and in the energy within 4%, or 0.003 J/m² for a twin of 0.02.", "doubts": ["Its work of separation is an upper bound, as a larger repeat or a further search may find a weaker cut."], "geometry": {"relation": "The upper grain is the lower one turned by 180° about the boundary's normal.", "disorientation_deg": 180, "lower_grain's_directions": {"x": "[010]", "y": "[-10-4]"}, "r²SCAN_lattice_constants_A": [12.257, 3.04, 5.809], "r²SCAN_beta_deg": 103.8, "space_group": "C2/m", "in_series": ["twins by 180° about the boundary's normal"]}, "boundary_energy_J_m2": {"r²SCAN": 0.981, "HSE06": 0.974, "PBEsol": 0.891}, "work_of_separation_J_m2": {"r²SCAN": 1.16, "HSE06": 0.89, "PBEsol": 0.96}, "agreement": "The methods agree on the sign of the boundary's energy, and span 9% of r²SCAN's value. The methods agree on the sign of the work of separation, and span 23% of r²SCAN's value.", "r²SCAN_plain_faces": {"about": "r²SCAN relaxed the perfect crystal's slab, 14 Å thick or more and in its smallest repeat, at the flat cut on this plane that the potential found weakest. Where the grains' planes differ, it's the mean of their two slabs. Those faces may be polar, and then lie far above the reconstructed ones that a real crystal would have. The work to those faces is the work of that cleaving less the boundary's energy.", "work_of_cleaving_the_perfect_crystal_J_m2": 2.95, "work_of_separation_to_those_faces_J_m2": 1.97}, "r²SCAN_form": {"about": "A bond joins unlike atoms within 2.6 Å, so any between like atoms go uncounted. An atom is disturbed if its nearest shells, of twelve or more atoms, lie, as a root mean square, over a tenth of the shortest bond from their places in either grain. A hole's radius is the distance from its middle to the nearest nucleus. Counts are for one boundary.", "excess_volume_A3_per_A2": 0.09, "repeat_in_coincidence_cells": 1, "repeat's_area_A2": 35.8, "the_boundary's_plane_is": "no mirror or glide plane", "disturbed_atoms_per_nm2": 64.3, "net_bonds_missing_per_nm2": 0.0, "bonds_cut_in_separation_per_nm2": 11.2, "shortest_distances_A": {"bicrystal": {"Ga–Ga": 2.95, "Ga–O": 1.8, "O–O": 2.55}, "bulk": {"Ga–Ga": 3.04, "Ga–O": 1.83, "O–O": 2.62}}, "roomiest_hole's_radius_A": {"bicrystal": 2.15, "bulk": 1.92}}, "r²SCAN_sites": {"about": "The 12 most disturbed of the boundary's unlike sites, and then the bulk's. The bulk's charges and moments are each element's mean.", "columns": ["element", "height_over_the_boundary_A", "in_each_repeat", "bonds", "shortest_bond_A", "mean_bond_A", "voronoi_volume_A3", "bader_charge_e"], "rows": [["Ga", 0.46, 1, 4, 1.8, 1.85, 10.2, 1.95], ["O", -1.57, 1, 3, 1.84, 1.9, 12.0, -1.31], ["Ga", -2.01, 1, 4, 1.82, 1.85, 10.0, 1.96], ["O", 1.04, 1, 3, 1.85, 1.91, 12.5, -1.3], ["O", 1.37, 1, 3, 1.8, 1.86, 11.0, -1.35], ["O", -0.17, 1, 3, 1.86, 1.88, 12.8, -1.33], ["O", -0.14, 1, 4, 1.94, 2.09, 11.1, -1.33], ["O", -1.17, 1, 4, 1.89, 2.03, 11.0, -1.32], ["Ga", 1.63, 1, 6, 1.89, 1.97, 7.8, 2.04], ["O", 3.43, 1, 3, 1.8, 1.84, 10.8, -1.33], ["O", -2.79, 1, 3, 1.82, 1.89, 12.0, -1.32], ["Ga", -2.51, 1, 4, 1.84, 1.86, 9.8, 1.94], ["Ga", "bulk", null, 4, 1.83, 1.84, 9.9, 1.99], ["Ga", "bulk", null, 6, 1.94, 2.0, 8.1, 1.99], ["O", "bulk", null, 3, 1.83, 1.91, 12.2, -1.33], ["O", "bulk", null, 4, 1.87, 2.01, 10.8, -1.33], ["O", "bulk", null, 3, 1.84, 1.87, 11.5, -1.33]]}, "band_edges_eV": {"about": "The bicrystal's levels are of its sampled k-points alone, which can miss their extremes by tenths of an eV, and a level within about 0.05 eV of an edge can't be told from it. The grains' edges are the perfect crystal's, aligned by the potentials at the atoms in their middles, and where the grains differ, the edge nearer to midgap is taken, and their offset alone narrows the cell's gap. A level beyond its edge, or a gap wider than the crystal's, comes from that sampling or the thin grains, and means only that no level was found in the gap there.", "r²SCAN": {"gap": 2.45, "the_perfect_crystal's_gap": 3.02, "highest_filled_level_over_the_valence_edge": 0.27, "lowest_empty_level_over_the_conduction_edge": -0.08, "upper_grain's_edges_over_the_lower's": 0.22}, "HSE06": {"gap": 3.58, "the_perfect_crystal's_gap": 4.17, "highest_filled_level_over_the_valence_edge": 0.28, "lowest_empty_level_over_the_conduction_edge": -0.08, "upper_grain's_edges_over_the_lower's": 0.23}, "PBEsol": {"gap": 1.73, "the_perfect_crystal's_gap": 2.23, "highest_filled_level_over_the_valence_edge": 0.25, "lowest_empty_level_over_the_conduction_edge": -0.06, "upper_grain's_edges_over_the_lower's": 0.2}}, "r²SCAN_other_forms": [{"repeat_in_coincidence_cells": 1, "boundary_energy_J_m2": 1.162, "excess_volume_A3_per_A2": 0.47}, {"repeat_in_coincidence_cells": 2, "boundary_energy_J_m2": 1.186, "excess_volume_A3_per_A2": 0.31}], "r²SCAN_structure": {"about": "The relaxed bicrystal, in Cartesian Å. One boundary lies at z = 17.71, and the other at about -1.", "cell": [[3.04, 0.0, 0.0], [1.52, 11.771, 0.0], [0.59, -5.901, 35.419]], "atoms": ["O 1.79 8.02 0.11", "Ga 2.22 11.23 0.24", "Ga 0.99 4.85 0.55", "O 0.84 3.04 0.64", "Ga 3.33 8.52 1.05", "O 3.70 10.35 1.10", "Ga 2.34 1.99 1.32", "O 2.50 5.53 1.33", "O 0.78 0.75 1.88", "O 3.70 7.61 2.64", "O 2.33 2.90 3.03", "Ga 2.35 6.28 3.17", "Ga 0.76 -0.17 3.50", "O 2.26 9.77 3.62", "O 0.84 5.26 3.78", "Ga 0.82 3.42 3.91", "Ga 3.78 8.77 4.27", "O 2.28 0.40 4.38", "O 2.26 7.45 4.82", "O 0.78 2.56 5.55", "O 3.79 9.62 6.01", "Ga 2.28 1.25 6.11", "Ga 2.27 6.60 6.47", "O 2.29 4.76 6.49", "O 0.76 0.25 6.80", "Ga 2.27 10.19 6.87", "Ga 0.77 3.75 7.17", "O 3.79 7.15 7.35", "O 2.29 2.46 7.73", "O 2.27 9.31 8.52", "O 3.81 4.62 8.90", "Ga 3.79 8.02 9.08", "Ga 2.29 1.58 9.38", "O 2.28 -0.25 9.45", "O 2.27 7.01 9.76", "Ga 2.29 5.17 9.78", "Ga 0.76 -1.25 10.14", "O 0.77 2.15 10.24", "O 3.78 9.21 10.70", "O 2.30 4.32 11.43", "O 0.76 -0.40 11.87", "Ga 3.82 3.00 11.98", "Ga 3.74 8.35 12.34", "O 3.72 6.51 12.47", "O 2.30 2.00 12.63", "Ga 2.28 0.17 12.75", "Ga 2.21 5.50 13.08", "O 2.22 8.87 13.22", "O 3.90 4.16 13.61", "O 2.26 -0.75 14.37", "O 2.06 6.25 14.92", "Ga 0.70 -1.99 14.93", "O 0.86 1.43 15.15", "Ga 1.23 3.25 15.20", "O 3.72 8.73 15.61", "Ga 3.57 6.92 15.70", "Ga 2.34 0.54 16.01", "O 2.77 3.75 16.14", "O 0.64 -0.86 16.54", "O 3.31 6.53 17.54", "O 1.94 1.67 17.57", "Ga 3.07 3.20 18.01", "Ga 3.41 -1.77 18.17", "O 1.57 4.27 18.52", "Ga 1.78 6.10 18.53", "O 1.88 -2.66 18.75", "O 3.33 -0.22 19.08", "Ga 1.80 0.88 19.34", "O 3.30 2.25 19.73", "O 1.83 7.09 20.12", "Ga 1.84 -3.35 20.64", "O 1.81 0.20 21.14", "O 3.33 4.97 21.21", "O 3.36 -2.35 21.29", "Ga 3.33 3.13 21.35", "Ga 3.33 -0.55 21.75", "Ga 1.81 5.98 21.87", "O 1.81 2.64 22.24", "O 3.34 7.29 22.37", "O 3.33 0.37 23.42", "O 1.81 5.13 23.62", "Ga 1.81 1.66 23.92", "Ga 1.82 -3.66 24.07", "O 1.81 -1.83 24.22", "Ga 3.33 4.53 24.49", "O 3.33 2.70 24.56", "O 4.86 7.57 24.96", "Ga 3.33 -0.82 24.98", "O 1.81 0.45 25.55", "O 3.34 5.42 26.12", "Ga 4.86 6.69 26.69", "O 3.33 -1.70 26.71", "O 1.82 3.17 27.11", "Ga 1.82 1.34 27.18", "O 1.81 -4.08 27.45", "Ga 1.81 -2.25 27.60", "Ga 3.34 4.21 27.75", "O 3.34 0.74 28.05", "O 1.82 5.50 28.25", "O 1.80 -1.42 29.30", "O 3.34 3.23 29.43", "Ga 3.34 -0.11 29.80", "Ga 4.86 6.42 29.92", "Ga 1.82 2.74 30.32", "O 3.31 -3.55 30.37", "O 1.82 0.90 30.46", "O 3.34 5.67 30.53", "Ga 1.79 -2.55 31.03", "O 3.32 -1.22 31.55", "O 1.85 3.62 31.94", "Ga 3.35 4.99 32.32", "O 4.86 6.09 32.59", "O 1.75 -3.24 32.92", "Ga 3.37 -0.23 33.14", "O 3.58 1.60 33.15", "Ga 3.26 -4.13 33.50", "Ga 2.08 2.67 33.66", "O 3.20 4.20 34.10", "O 1.84 -0.66 34.13", "O 2.99 -5.04 35.13"]}, "run_times": ["search for the boundary's low forms, on the learned potential NEP89 (in LAMMPS) and the learned potential PET-MAD, 2 runs: 619 to 743 s each on 16 vCPUs (Intel Xeon).", "r²SCAN relaxation of the bulk, in our DFT code (10 atoms): 30 s on 16 vCPUs (AMD EPYC).", "r²SCAN relaxation of one form of the boundary, with single points of it and of the perfect crystal, in our DFT code, 3 runs (120 to 130 atoms): 99 to 334 s each on 16 vCPUs (Intel Xeon).", "r²SCAN relaxation of one form of the boundary, with single points of it and of the perfect crystal, in our DFT code (250 atoms): 128 s on 32 vCPUs (AMD EPYC).", "r²SCAN single points of the bicrystal and the perfect crystal, in our DFT code, 2 runs (120 to 130 atoms): 188 to 215 s each on 16 vCPUs (AMD EPYC, Intel Xeon).", "search for the weakest cut, on the learned potential PET-MAD (120 atoms): 234 s on 16 vCPUs (AMD EPYC).", "r²SCAN relaxation and single point of the cleaved cell, in our DFT code, 2 runs (50 to 120 atoms): 61 to 625 s each on 16 vCPUs (Intel Xeon).", "HSE06 relaxation of the bulk, in our DFT code (10 atoms): 154 s on 16 vCPUs (AMD EPYC).", "HSE06 single points of the bicrystal and the perfect crystal, in our DFT code (120 atoms): 82 s on one H100.", "HSE06 single point of the cleaved cell, in our DFT code (120 atoms): 60 s on one H100.", "PBEsol relaxation of the bulk, in our DFT code (10 atoms): 39 s on 16 vCPUs (AMD EPYC).", "PBEsol single points of the bicrystal and the perfect crystal, in our DFT code (120 atoms): 140 s on 16 vCPUs (AMD EPYC).", "PBEsol single point of the cleaved cell, in our DFT code (120 atoms): 175 s on 16 vCPUs (Intel Xeon).", "r²SCAN single points of the bicrystal and the perfect crystal, in our DFT code (250 atoms): 161 s on 32 vCPUs (AMD EPYC).", "search for the perfect crystal's weakest flat cut, on the learned potential PET-MAD (50 atoms): 75 s on 8 vCPUs (AMD EPYC)."]}